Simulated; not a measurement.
{"formula": "Nb11W", "space_group": "Immm", "property": "relaxed structure and formation energy", "method": {"name": "r²SCAN", "program": "dft", "known_error": "On alloys and other crystals with few anions or none in our tests, it missed measured formation enthalpies by 0.05 eV per atom and volumes by 1.5% on average. Its competing phases and elements may have used one too. Put on one zero, their energies agreed within 0.13 meV per atom in nine of ten, but about one magnetic run in fifty ended in another state."}, "notes": ["A learned potential took the relaxation's first steps, and DFT finished it. No distortion of lower symmetry was looked for, except any that an order of spins or orbitals brings, so the crystal may be unstable against one.", "The values with spin–orbit coupling rest on a further run, with no atom moved. All the others leave it out.", "The hull is built from a list of measured and predicted phases of these elements, in the same method. Most of those were relaxed by a learned potential and then loosely by DFT, which in a few left the potential's cell as it was.", "In our tests the cohesive energies of 22 transition metals missed by 0.4 eV per atom on average, and a compound carries its elements' errors in proportion.", "The states at the Fermi level are averaged over about 0.1 eV.", "A label such as Nb1 counts that element's sites, in the structure's order.", "The formation energy is relative to bcc Nb and bcc W.", "Our list of phases has no other structure of this formula, so none was compared."], "structure": {"cell": {"a": 4.619, "b": 9.355, "c": 9.89}, "sites": [["Nb", "2a", 0, 0, 0], ["Nb", "4h", 0, 0.2515, 0.5], ["Nb", "4i", 0, 0, 0.337], ["Nb", "4j", 0.5, 0, 0.1667], ["Nb", "8l", 0, 0.2549, 0.1644], ["W", "2d", 0.5, 0, 0.5]], "relaxed_in": "r²SCAN", "before_relaxation": {"source": "a guess, made by putting other elements into another crystal's structure, and relaxing or resizing it with learned potentials", "space_group": "Immm", "cell": {"a": 4.667, "b": 9.331, "c": 9.937}, "sites": [["Nb", "2a", 0, 0, 0], ["Nb", "4h", 0, 0.2487, 0.5], ["Nb", "4i", 0, 0, 0.3384], ["Nb", "4j", 0.5, 0, 0.1682], ["Nb", "8l", 0, 0.2539, 0.1646], ["W", "2d", 0.5, 0, 0.5]]}}, "values": {"formation_energy_eV_per_atom": -0.005, "energy_above_hull_meV_per_atom": 5, "cohesive_energy_eV_per_atom": 6.56, "band_gap_eV": 0.0, "states_at_fermi_level_per_eV_per_atom": 1.23, "unenhanced_sommerfeld_coefficient_mJ_per_K2_per_mol_of_atoms": 2.89, "density_g_per_cm3": 9.37, "volume_Å3_per_atom": 17.81, "magnetic_order": "none", "formation_energy_with_spin_orbit_eV_per_atom": -0.002, "band_gap_with_spin_orbit_eV": 0.0, "states_at_fermi_level_with_spin_orbit_per_eV_per_atom": 1.23, "dimensions_of_bonding": 3, "is_polar": false, "nearest_neighbours_Å": {"Nb–W": 2.81, "Nb–Nb": 2.83}, "neighbours": {"Nb1": "14 Nb (8 at 2.84 to 2.89 and 6 at 3.28 to 3.33 Å)", "Nb2": "12 Nb (8 at 2.83 to 2.85 and 4 at 3.28 to 3.32 Å) and 2 W at 3.30 Å", "Nb3": "2 W at 2.82 Å and 12 Nb at 2.85 to 3.33 Å", "Nb4": "13 Nb (8 at 2.84 to 2.86 and 5 at 3.30 to 3.32 Å) and 1 W at 3.30 Å", "Nb5": "1 W at 2.81 Å and 13 Nb at 2.83 to 3.32 Å", "W": "14 Nb (4 at 2.81, 4 at 2.82 and 6 at 3.30 Å)"}, "lowest_mixture_of_other_formulas": [{"formula": "Nb", "share_of_atoms": 0.833}, {"formula": "NbW", "space_group": "Fd-3m", "share_of_atoms": 0.167, "formation_energy_eV_per_atom": -0.058, "structure_is_from": "OQMD"}], "energy_above_that_mixture_meV_per_atom": 5}, "notes_on_the_results": {"notes": ["The relaxed crystal is itself among the listed phases, one built by analogy with a form of Nb₃WMo₈.", "No lower state came from starting with parallel or opposed spins."]}, "run_times": {"relaxation_and_ground_state": ["The learned potential PET-MAD, first guess at the structure, which DFT may not use (12 atoms): 11 s on 4 vCPUs (AMD EPYC).", "r²SCAN single point, 21 runs (12 atoms): from 11 s (160 k-points, light settings) to 25 s (160 k-points, spin-polarised, light settings) on 4 vCPUs (AMD EPYC), summing to 7.2 min.", "r²SCAN single point, 3 runs (12 atoms): from 9 s (432 k-points) to 17 s (160 k-points, spin-polarised, light settings) on 16 vCPUs (AMD EPYC), summing to 41 s.", "r²SCAN relaxation, 2 runs (12 atoms): 18 s (432 k-points, 6 steps) and 21 s (180 k-points, 8 steps) on 16 vCPUs.", "r²SCAN single point with band energies (12 atoms, 288 k-points, bands at 204 k-points): 17 s on 16 vCPUs (AMD EPYC).", "r²SCAN single point with density of states (12 atoms, 81 k-points, 648-point k-mesh for the density of states): 9 s on 16 vCPUs (AMD EPYC).", "r²SCAN+SOC single point with density of states (12 atoms, 81 k-points, 648-point k-mesh for the density of states): 30 s on 16 vCPUs (AMD EPYC).", "Together these used 66 vCPU-minutes."]}}